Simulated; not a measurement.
{"formula": "BiMn2O5", "space_group": "Pbam", "property": "the electronic and static permittivities, Born charges and optical vibrations at Γ", "method": {"name": "the dielectric response, starting from the crystal as relaxed in PBE+D3", "program": "our DFT code", "run_in": "PBE+D3", "as_run": ["Our DFT code calculated the response to a field and the vibrations at Γ by perturbation theory in PBE+D3, for the relaxed crystal, in its magnetic order and averaged over that order's domains."], "by_quantity": ["birefringence: PBE+D3, of the electrons alone, at long wavelengths; in size", "refractive index: PBE+D3, of the electrons alone, at long wavelengths"], "in_general": "Perturbation theory gives the electronic permittivity and, except in most magnets, the Born charges. Where it can't take the ground state's functional, another stands in. Harmonic vibrations give the ions' part. Against measurements, r²SCAN's electronic permittivity was typically 5% off (HSE06's 2%), at worst 31% high or 66% low, and the top frequency 3%. Across 120 crystals, r²SCAN's static permittivity was typically 4% off below 20, and 21% above. Our DFT code gives the electrons' response and force constants. A repeat uses VASP. Our own scripts take slopes where runs give only forces or Berry phases, impose symmetry and sum rules, find the modes, and apply Gonze and Lee's formulas."}, "notes": ["Our DFT code calculated the response to a field and the vibrations at Γ by perturbation theory in PBE+D3, for the relaxed crystal, in its magnetic order and averaged over that order's domains."], "caution": "Some of these results are doubtful; see the notes after them.", "structure": {"cell": {"a": 7.502, "b": 8.589, "c": 5.737}, "sites": [["Bi", "4g", 0.1524, 0.3311, 0], ["Mn", "4e", 0, 0, 0.2605], ["Mn", "4h", 0.0975, 0.6474, 0.5], ["O", "4f", 0, 0.5, 0.285], ["O", "4g", 0.1557, 0.0537, 0], ["O", "4h", 0.1489, 0.0709, 0.5], ["O", "8i", 0.1085, 0.7974, 0.2547]], "relaxed_in": "PBE+D3", "starting_structure": "a measured one from the Crystallography Open Database"}, "values": {"electronic_permittivity": 10.15, "static_permittivity": 29.8, "refractive_index": 3.186, "birefringence": 0.15, "lowest_optical_vibration_at_Γ_in_cm⁻¹": 71, "highest_vibration_at_Γ_without_the_longitudinal_shift_in_cm⁻¹": 635, "highest_vibration_at_Γ_with_the_longitudinal_shift_in_cm⁻¹": 640}, "notes_on_the_results": {"notes": ["Electronic permittivity ε∞, with the ions held: 9.66 along a, 10.61 along b and 10.18 along c, with a mean of 10.15. Well below the gap and above the vibrations, the mean gives a refractive index of 3.186, and the birefringence is 0.150. In PBE+D3, whose gaps are usually too narrow, the least direct gap is only 0.85 eV, and spin–orbit coupling is left out, so the index and the figures that follow from it may be far off.", "Born charges in e, as means over directions, with their range over an element's sites: Bi +5.12, Mn +3.31 to +4.54, O −2.83 to −2.07.", "Static permittivity, with the ions free and the cell held: 29.1 along a, 33.9 along b and 26.5 along c, with a mean of 29.8. Of the 19.7 that the ions add to the mean, 3.08 comes from the vibration at 106 cm⁻¹ (kinetic energy 47% Bi, 33% Mn and 20% O), 2.48 from that at 394 cm⁻¹ (71% O and 29% Mn) and 2.35 from that at 80 cm⁻¹ (75% Bi and 17% Mn). The lowest vibration that adds 0.1 or more is at 71 cm⁻¹ (70% Bi, 15% Mn and 15% O), and adds 0.97. The polar vibrations' mean frequency, weighted by what each adds and taken over inverse squares, is 132 cm⁻¹.", "Optical vibrations at Γ, without the longitudinal shift, run from 71 to 635 cm⁻¹, and number 93. The lowest one's kinetic energy is 70% Bi, 15% Mn and 15% O, and the highest one's 83% O and 17% Mn. With the field that a long polar wave brings, the highest frequency in any direction is 640 cm⁻¹, and that vibration's kinetic energy is 75% O and 25% Mn."], "on_the_method": {"caveats": ["In PBE+D3, whose gaps are usually too narrow, the least direct gap is only 0.85 eV, and spin–orbit coupling is left out, so the index and the figures that follow from it may be far off."]}}, "run_times": {"this_calculation": ["Our DFT code, PBE+D3 DFPT Γ-point phonons, permittivity and Born charges with their ground state (64 atoms, 36 k-points, 4×4×4 k-mesh for the field's response in a reduced basis, spin-polarised): 5.1 h on 32 vCPUs (AMD EPYC)."]}}